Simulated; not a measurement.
{"formula": "Bi10O12(SeO4)3", "space_group": "C2", "property": "point defect", "of": {"defect": "interstitial H"}, "method": {"name": "r²SCAN supercell at one k-point, searched from several starting structures in PBEsol, corrected for its size, and set against HSE06's band edges", "program": "VASP 6.6.1, with our DFT code for the band edges and the permittivity, and pydefect 0.10.1 for the correction"}, "notes": ["Charges from +1 to −1 were calculated, in a supercell of 74 atoms whose images lie 10.2 Å apart. There, at one mean-value k-point, away from Γ, VASP relaxed eleven defect structures with PBEsol, and then, with r²SCAN, the best at each charge that the defect held. A relaxation stops, often at its first step in the second functional, once it is predicted to gain under 4 meV more in the first or 8 meV in the second, and that gain is counted. One that runs out of steps may have up to 50 meV left. The size correction (after Kumagai and Oba) uses a static permittivity of 20 to 44 by axis.", "Only its likeliest places were calculated, so a lower one may have been missed. Only the nearest neighbours are listed, so longer bonds may be left out. In such a compound of Bi, HSE06's gap may be too wide as well as too narrow, and the levels' depths err with it. The edges' error also passes into the formation energies of charged states, and of those with a shallow or localised carrier.", "The remaining notes are on the crystal's structure and ground state.", "With spin–orbit coupling a gap in r²SCAN is usually too narrow, so it needn't be nearer the real one than the gap without."], "caution": "Some of these results are doubtful; see the notes after them.", "structure": {"cell": {"a": 23.791, "b": 5.706, "c": 8.502, "beta": 97}, "sites": [["Bi", "4c", 0.0347, 0, 0.3156], ["Bi", "4c", 0.077, 0.4985, 0.5877], ["Bi", "4c", 0.1463, 0.4959, 0.2398], ["Bi", "4c", 0.1933, 0.9236, 0.5443], ["Bi", "4c", 0.2412, 0.4961, 0.8152], ["Se", "2a", 0, 0.4875, 0], ["Se", "4c", 0.1304, 0.9728, 0.9177], ["O", "2b", 0, 0.2064, 0.5], ["O", "2b", 0, 0.7231, 0.5], ["O", "4c", 0.0201, 0.3278, 0.8553], ["O", "4c", 0.0526, 0.6543, 0.079], ["O", "4c", 0.0798, 0.9031, 0.7759], ["O", "4c", 0.1007, 0.274, 0.3942], ["O", "4c", 0.1077, 0.7578, 0.4154], ["O", "4c", 0.1127, 0.0972, 0.0794], ["O", "4c", 0.1686, 0.7366, 0.9735], ["O", "4c", 0.1739, 0.1518, 0.8371], ["O", "4c", 0.1771, 0.5726, 0.6336], ["O", "4c", 0.2207, 0.7593, 0.3395], ["O", "4c", 0.2235, 0.2758, 0.3129]], "relaxed_in": "r²SCAN", "starting_structure": "a guess, made by putting other elements into another crystal's structure, and relaxing or resizing it with learned potentials"}, "values": {"host_band_gap_eV": 3.91, "stable_charges": [1, -1], "transition_levels": [{"charges": "+1/-1", "above_valence_band_eV": 1.83, "below_conduction_band_eV": 2.07}], "formation_energy_with_fermi_level_at_valence_band_top_eV": {"+1": -1.27, "-1": 2.4}, "formation_energy_with_fermi_level_in_mid_gap_eV": 0.45, "growth_for_these_energies": {"chemical_potentials_from_elements_at_0_K_eV": {"H": -1.26}, "in_equilibrium_with": ["solid Bi₁₄O₂₀(SeO₄) (structure by analogy)", "solid H₂O from the Materials Project", "solid Bi₂O₂(SeO₃) from the Materials Project"]}}, "ground_state": {"method": "r²SCAN", "program": "our DFT code", "energy_above_hull_meV_per_atom": 0, "magnetic_order": "none"}, "notes_on_the_results": {"notes": ["Aligned by the mean electrostatic potential, HSE06's valence-band top lies 0.51 eV below r²SCAN's, and its conduction-band bottom 0.29 eV above r²SCAN's, whose gap is 3.10 eV with the supercell's settings. These values leave out spin–orbit coupling, which narrows the ground state's gap by 0.28 eV. Unless it is said below, a deep level stays put while those edges move, so its depth changes by that edge's shift.", "The level (+1/−1) takes more than one electron at once (negative U), and there the charge 0 lies 0.74 eV higher with its hole self-trapped (and its self-interaction taken out).", "At a charge of +1, it has 1 O at 0.99 Å, and one O atom has moved 0.8 Å towards it. At a charge of −1, it has 1 O at 0.97 Å, and one O atom has moved 2.0 Å towards it.", "By these energies the crystal can't form from O₂ at 1000 K and 1 bar (−1.10 eV for O), so the growth that needs the least of that gas is taken, whether or not it is the best. From H₂ gas at 1000 K and 1 bar, whatever else that would form, H⁺ costs −1.81 eV with the Fermi level at the valence-band top.", "In r²SCAN the lowest state at a charge of −1 came from the proton's own structure, and lies 2.42 eV below the best from the other starting structures. From +1 to that state the H stays bonded to O, and one Se–O bond lengthens from 1.65 to 2.53 Å.", "These further numbers aren't settled. The distortion that traps the hole costs 1.02 eV, so that its light would peak at 1.80 eV.", "H is bonded at −1 as it is at +1, so it isn't a hydride there, and the two electrons are on the host.", "With the Fermi level at the valence-band top, the formation energy is 1.31 eV at a charge of 0. By these runs that charge is never stable.", "Steam and hydrogen's other gaseous compounds are counted only as solids at 0 K, so in a crystal that hydrogen reduces easily the true formation energy is higher. With the Fermi level less than 1.27 eV above the valence-band top, or less than 1.51 eV below the conduction-band bottom, its energy is below zero, so it would form until it had pushed the Fermi level back.", "The remaining notes are on the crystal's structure and ground state.", "The ground state's band edges weren't searched for again with spin–orbit coupling, so its gap with that may be too wide.", "Without spin–orbit coupling, a wide gap in r²SCAN of an oxide of Bi is typically within about 10% of the measured edge of absorption."], "on_the_method": {"known_error": "This sort of defect wasn't checked systematically, but donors' levels deeper than 0.1 eV were 0.4 eV from measured ones on average, and anion vacancies' 0.6 eV; formation energies were 0.5 eV off for Schottky and Frenkel pairs, nearly all in halides, and a like calculation of neutral oxygen vacancies was 0.8 eV off."}}, "run_times": {"this_property": ["Our DFT code, r²SCAN single point, 2 runs (37 atoms): 15 s (25 k-points) and 37 s (80 k-points) on 16 vCPUs (AMD EPYC).", "Our DFT code, HSE06 single point with band energies (37 atoms, 15 k-points, bands at 6 k-points): 19 min on 16 vCPUs (Intel Xeon).", "Our DFT code, r²SCAN single point with band energies (37 atoms, 36 k-points, bands at 4 k-points): 30 s on 16 vCPUs (Intel Xeon).", "Our DFT code, r²SCAN DFPT Γ-point phonons, permittivity and Born charges with their ground state (37 atoms, 25 k-points, further k-points of its own for the field's response): 4.6 min on 16 vCPUs (AMD EPYC).", "Our DFT code, r²SCAN DFPT Γ-point phonons with their ground state (37 atoms, 80 k-points): 14 min on 16 vCPUs (AMD EPYC).", "pydefect, finite-size charge corrections, 15 runs: 2 to 3 s each on 4 vCPUs (Intel Xeon), summing to 32 s.", "Its runs, timed or not, include those on the perfect crystal, and any on an element, but not those behind its hull of competing phases."]}}